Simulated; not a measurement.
{"step": "SiBr4* → SiBr3* + Br*", "face": "W(110)", "about": "Part of a network of reactions for the thermal atomic layer deposition of W on itself. The slab was cut from the crystal at rev-vdW-DF2's lattice (a = 3.172 Å), and is 6.7 Å thick, with its lowest 50% of atoms held. In rev-vdW-DF2's tests of this slab with Cl, CO and an adatom, a finer k-mesh than the energies' moved an energy of adsorption by up to 0.04 eV (2.1%), a wider cell (where the site was the same) by 0.010 eV (0.5%), and more held layers by 0.02 eV (0.8%), where the percentages are of those energies' mean size.", "method": "Plane-wave PAW DFT in our DFT code. rev-vdW-DF2 made the structures and vibrations, from starts that learned potentials proposed, and r²SCAN+rVV10, optB88-vdW and RPBE are single points on those structures. optB88-vdW is close kin to rev-vdW-DF2, so their agreement shows little, and RPBE has no dispersion, so it binds large fragments too weakly. A star marks what is adsorbed. Each fragment is alone in its cell on a clean face, where a film that grows is crowded and rough. Energies are electronic, with no zero-point energy unless they say so. The slab is W64, with its lowest 32 atoms held, in a cell of 1.14 nm² by 25 Å, with a dipole correction. Its k-mesh is 3×3 for structures and 3×3 for energies, which are extrapolated from a Gaussian smearing of 0.2 eV. Each energy had a search for lower electronic states. rev-vdW-DF2's also tested for a magnet, and the other methods have spin only where it found one. Wavenumbers are with the slab held still, so by the reduced mass the stretch of a bond to one of its atoms is too low, by up to about half where that atom is much the lighter. Reactants and products are each at their lowest found, and apart, from runs that aren't among those timed here. For a metal complex that any cycle doses, a whole silane, H2, O2, O3 and N2O, that is only among the forms in which it lands from the gas. Free molecules and solids were relaxed in rev-vdW-DF2 too, in cells and meshes of their own, and each method has one cutoff for them and the slab. Atoms count as bonded within 1.22 times the sum of their covalent radii plus 0.1 Å, and hollows of different stacking aren't told apart.", "search": "The learned potential PET-MAD began 18 scans and 40 guesses with the bonds half made, and refined the lowest, which it also tried at 24 other places. Another learned potential climbed from 32 copies of the lowest tops. DFT tried 4 of the lowest paths, and a lower one may exist. Moves between sites and conformers are taken to be faster than the step. One calculator jumped between all these structures, which is the likely cause of any warning on its trajectory's energy.", "known_errors": ["Against 15 barriers of small molecules on Ru, Rh, Ir and NiAl, derived from measurements (three are those of functionals that match molecular beams, one of them RPBE), the mean absolute error was 0.41 eV (46% of the mean size) in rev-vdW-DF2, 0.50 (55%) in r²SCAN+rVV10, 0.35 (39%) in optB88-vdW and 0.16 (18%) in RPBE. On average rev-vdW-DF2 put the 7 from the gas 0.56 eV (77%) too low, the 5 splittings on the surface 0.29 eV (31%) too low and the 3 recombinations 0.28 eV (22%) too high. In rev-vdW-DF2, 29 differences between them of over 0.2 eV (0.87 on average) were 58% off, and 86% had the right sign. So rev-vdW-DF2 missed our pass mark (0.2 eV and 25%, with differences under 50% off and 85% right in sign). RPBE met it. Trends between faces are barely tested. No measured case had a halogen, a precursor or a large ligand, or was on Mo or a silicide.", "A random 162 steps were searched again on PET-MAD alone, about three times as hard and from another seed. In rev-vdW-DF2 its top was over 0.1 eV lower (about 14% of a typical barrier) in 24, and that much higher in 11. Only 10 of the lower ones were converged saddles that lead to the products, and those were at most 0.5 eV lower.", "As a test of the program alone, VASP made r²SCAN+rVV10 single points on the same structures for 1099 steps of smaller fragments without spin. Its barriers differed from our DFT code's by a mean 0.004 eV (0.6% of their mean size), and by at most 0.03."], "outcome": "On the lowest proposed path DFT found no saddle, and its start relaxed straight to the products. The top is no stationary point: DFT relaxed it with its reacting coordinates held where PET-MAD's path was highest, and with springs on any other bond within the adsorbate that was about to part. Its distances from the slab were held too, as a first relaxation slid away from that point or was otherwise unsound.", "in_rev-vdW-DF2": {"apart": {"Br*": "Br to 3 W", "SiBr3*": "Si to 1 W; Br to 1 W (×2)"}, "along_the_path": {"top": {"eV_against_the_top_on_the_structures_mesh": 0.0, "parting_Si2–Br5_Å": 2.31, "bonded": "Br to 1 W (×2)"}, "after": {"eV_against_the_top_on_the_structures_mesh": -5.23, "parting_Si2–Br5_Å": 3.83, "bonded": "Br to 3 W (×3); Si to 4 W"}}, "at_the_top": {"bonds_to_the_slab_Å": {"Br1–W(s)": [2.79], "Br5–W(s)": [2.78]}, "own_bonds_Å": {"Br1–Si2": 2.3, "Si2–Br3": 2.22, "Si2–Br4": 2.22, "Si2–Br5": 2.31}, "bader_charge_e": -0.23, "bader_charges_e": {"Br1": -0.58, "Si2": 2.14, "Br3": -0.61, "Br4": -0.61, "Br5": -0.57}, "work_function_eV": {"clean": 5.02, "with_it": 4.44}, "d_band_centre_of_the_bonded_atoms_when_clean_eV": 0.0, "largest_move_of_a_slab_atom_Å": 0.06, "wavenumbers_cm-1": "14i 3 17 27 46 52 75 84 94 99 122 157 363 421 457", "structure_Å": "Br1 0.00 0.00 2.69; Si2 0.46 1.84 3.99; Br3 2.65 2.13 4.18; Br4 -0.55 1.65 5.96; Br5 -0.50 3.56 2.78; W(s) 0.72 0.48 0.03; W(s) -0.19 3.12 0.06"}}, "notes": ["SiBr4* has no energy, as it relaxed to SiBr* + 3 Br*.", "Past the top further bonds part, to give SiBr* + 3 Br*, so the path doesn't end at the equation's products, and any backward rate follows only from detailed balance."], "doubts": ["Some of these results are doubtful; see the notes after them."], "notes_on_the_results": {"doubts": ["On PET-MAD the molecule broke as it landed in 58 of 112 tries, so it probably also has a faster way to split than this one."]}, "run_times": ["a search for a fragment's poses with the learned potential PET-MAD (69 atoms): 793 s on 16 vCPUs (Intel Xeon).", "a search for a step's saddles with the learned potential PET-MAD (69 atoms): 945 s on 16 vCPUs (AMD EPYC).", "rev-vdW-DF2 search for a saddle and its ends in our DFT code, with the learned potential PET-MAD choosing the steps, 3 runs (69 atoms): 1,540 to 6,578 s each on 16 vCPUs (AMD EPYC, Intel Xeon).", "rev-vdW-DF2 relaxation of a slab in our DFT code (64 atoms): 78 s on 16 vCPUs (Intel Xeon).", "rev-vdW-DF2 single point on a slab in our DFT code, with a search for lower electronic states, 3 runs (64 to 69 atoms): 122 to 1,137 s each on 16 vCPUs (AMD EPYC, Intel Xeon).", "r²SCAN+rVV10 single point on a slab in our DFT code, with a search for lower electronic states, 2 runs (64 to 69 atoms): 151 to 223 s each on 16 vCPUs (AMD EPYC, Intel Xeon).", "optB88-vdW single point on a slab in our DFT code, with a search for lower electronic states, 2 runs (64 to 69 atoms): 45 to 105 s each on 16 vCPUs (AMD EPYC, Intel Xeon).", "RPBE single point on a slab in our DFT code, with a search for lower electronic states, 2 runs (64 to 69 atoms): 29 to 56 s each on 16 vCPUs (AMD EPYC, Intel Xeon).", "searches for saddles and their ends with a learned potential, and not DFT (69 atoms): 20 s on one shared H100.", "rev-vdW-DF2 relaxation of a held top in our DFT code, with the learned potential PET-MAD choosing the steps, 2 runs (69 atoms): 118 to 138 s each on 16 vCPUs (AMD EPYC, Intel Xeon).", "rev-vdW-DF2 force constants of an adsorbate by finite differences in our DFT code (69 atoms): 996 s on 16 vCPUs (Intel Xeon)."]}